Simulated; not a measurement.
{"formula": "KPt2S3", "space_group": "R-3m", "property": "elastic stiffness", "method": {"name": "r²SCAN, from the stresses under strains of about 1% with the atoms relaxed, at 0 K", "program": "dft", "known_error": "In our tests of r²SCAN on semiconductors and insulators without moments, the bulk modulus was typically 6% from the measured one (167 crystals), and the shear modulus 4%, mostly too high (57)."}, "notes": ["The constants are the independent ones, in Voigt's notation, with x along a and y in the plane of a and b.", "The first three moduli are a polycrystal's, as Hill's means of Reuss's and Voigt's bounds, and they give the sound speeds and the Debye temperature. The hydrostatic bulk modulus is a single crystal's, in the limit of zero pressure. The minimum conductivity is Cahill's estimate of what vibrations alone would carry in the same solid fully disordered, at high temperature, and isn't the crystal's.", "An elastically stable crystal can still have unstable vibrations.", "The values leave out spin–orbit coupling.", "The remaining notes are on the crystal's structure and ground state.", "The gap in r²SCAN is typically 20 to 30% too narrow, by our tests."], "caution": "Some of these results are doubtful; see the notes after them.", "values": {"bulk_modulus_GPa": 37.0, "shear_modulus_GPa": 17.4, "young_modulus_GPa": 45.2, "poisson_ratio": 0.3, "elastically_stable": true, "elastic_constants_GPa": {"C11": 102, "C12": 34.6, "C13": 17.5, "C33": 37.3, "C44": 8.0, "C14": -1.5}, "density_g_per_cm3": 6.27, "hydrostatic_bulk_modulus_GPa": 31.7, "bulk_modulus_bounds_GPa": [31.7, 42.2], "shear_modulus_bounds_GPa": [13.5, 21.3], "universal_anisotropy_index": 3.2, "bulk_over_shear_modulus": 2.12, "young_moduli_along_x_y_z_GPa": [85.7, 85.7, 32.8], "linear_compressibilities_along_x_y_z_per_TPa": [4.42, 4.42, 22.7], "longitudinal_sound_speed_km_per_s": 3.1, "transverse_sound_speed_km_per_s": 1.67, "mean_sound_speed_km_per_s": 1.86, "debye_temperature_K": 194, "minimum_lattice_thermal_conductivity_W_per_m_K": 0.44}, "measured": ["Measured on K2Pt4S6 (phase not stated): density 6.44 g/cm³ (288 K)."], "structure": {"cell": {"a": 7.087, "c": 19.208}, "sites": [["K", "6c", 0, 0, 0.194], ["Pt", "3a", 0, 0, 0], ["Pt", "9e", 0.5, 0, 0], ["S", "18h", 0.1704, 0.8296, 0.0613]], "relaxed_in": "r²SCAN", "starting_structure": "a measured one from the Crystallography Open Database"}, "ground_state": {"method": "r²SCAN", "program": "dft", "energy_above_hull_meV_per_atom": 0, "magnetic_order": "none"}, "notes_on_the_results": {"notes": ["The crystal is so anisotropic that its polycrystal's shear modulus, and what follows from that, is only a rough guide."]}, "run_times": {"this_property": ["r²SCAN relaxation in a fixed cell for the elastic constants, 4 runs (12 atoms, 4×4×4 k-mesh, 3 steps): 9 to 24 s each on 16 vCPUs, summing to 57 s.", "r²SCAN relaxation in a fixed cell for the elastic constants (12 atoms, 4×4×4 k-mesh, 2 steps): 15 s on 4 vCPUs (AMD EPYC).", "Together these used 16 vCPU-minutes."]}}